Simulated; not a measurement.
{"formula": "K2NaInCl4", "space_group": "P2/m", "property": "Bader charges", "method": {"name": "r²SCAN+rVV10, with Bader's analysis of the density", "program": "our DFT code", "known_error": "In our tests on over 100 crystals, our DFT code's and VASP's mean charges of an element differed by 0.01 e in the median, and by about 0.3 e at most, in perchlorates, where our DFT code's match a calculation with all the electrons."}, "notes": ["A Bader charge is not an oxidation state: in a salt it's usually smaller, and in an alloy it also counts how the atoms share the space.", "Our own script averages the atoms' charges, and gives any maximum of the density on a bond between two like atoms of a non-metal or metalloid to those atoms.", "The remaining notes are on the crystal's structure and ground state.", "The gap of a halide in r²SCAN+rVV10 is typically 25 to 35% too narrow, by our tests."], "values": {"mean_charges_e": {"K": 0.85, "Na": 0.9, "In": 0.76, "Cl": -0.84}, "mean_basin_volumes_Å3": {"K": 21.0, "Na": 10.2, "In": 29.9, "Cl": 36.8}}, "structure": {"cell": {"a": 7.388, "b": 4.309, "c": 7.63, "beta": 109.12}, "sites": [["K", "1a", 0, 0, 0], ["K", "1f", 0, 0.5, 0.5], ["Na", "1e", 0.5, 0.5, 0], ["In", "1g", 0.5, 0, 0.5], ["Cl", "2m", 0.2661, 0, 0.771], ["Cl", "2n", 0.257, 0.5, 0.231]], "relaxed_in": "r²SCAN+rVV10", "starting_structure": "a calculated one from the Alexandria database"}, "ground_state": {"method": "r²SCAN+rVV10", "program": "our DFT code", "energy_above_hull_meV_per_atom": 68, "magnetic_order": "none"}, "run_times": {"this_property": ["Our DFT code, r²SCAN+rVV10 single point with Bader charges (8 atoms, 168 k-points): 23 s on 4 vCPUs (Intel Xeon)."]}}